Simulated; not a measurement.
{"formula": "Zn(OH)F", "space_group": "Pnma", "property": "Seebeck coefficient against doping and temperature", "of": {"carriers": "electrons"}, "method": {"name": "Boltzmann equation at a constant relaxation time, on HSE06's bands with spin–orbit coupling, as our own script fitted them to its levels and r²SCAN's", "program": "The DFT code and BoltzTraP2 26.3.1", "known_error": "In our only tests with gaps over 1 eV in r²SCAN, on three oxides and TiCoSb, whose gaps reach 2.2 eV, it fell short of all 14 measured coefficients, typically by a third. Our checks add no k-points between the lines that a note describes, so a value can occasionally be off by several times what they show, above all where many bands cross near an edge, as in a supercell."}, "notes": ["Each mass is that of one parabolic band with as many electrons and the same conductivity or Seebeck coefficient.", "The values without an axis are for grains of all orientations side by side.", "While one sign of carrier conducts, the coefficient depends on how the relaxation time changes with energy, and not on its length. The second set of values has scattering in proportion to the density of states, which in doped crystals missed measurements by more, nearly always falling short, and sometimes had the wrong sign.", "The highest power factor is sought among the dopings of 10¹⁷ to 10²¹ per cm³ that give the coefficient the carriers' own sign, and leave the Fermi level within 0.5 eV of the gap.", "Doping only moves the Fermi level in the static crystal's bands, which is crude at 10²¹ per cm³. Phonon drag and polarons are left out, and whether the crystal can be so doped or so heated isn't calculated.", "The remaining notes are on the crystal's structure and ground state.", "A real form can lie above another if it is made at high pressure or temperature. DFT can also misrank two forms, as r²SCAN puts rutile above anatase, and hcp Co above bcc.", "The gap in r²SCAN is typically 20 to 30% too narrow, by our tests."], "caution": "The crystal's structure or ground state is in some doubt; see the notes after the results.", "structure": {"cell": {"a": 10.312, "b": 3.127, "c": 4.63}, "sites": [["Zn", "4c", 0.1286, 0.25, 0.0153], ["O", "4c", 0.4462, 0.25, 0.29], ["H", "4c", 0.4213, 0.25, 0.0884], ["F", "4c", 0.3007, 0.25, 0.7811]], "relaxed_in": "r²SCAN", "starting_structure": "a measured one from the Crystallography Open Database"}, "values": {"net_doping_per_cm3": [1e+18, 1e+19, 1e+20, 1e+21], "seebeck_coefficient_microvolt_per_K": {"300 K": [-380, -192, -57, null], "600 K": [-470, -275, -107, null], "900 K": [-523, -326, -146, null]}, "seebeck_coefficient_with_scattering_by_density_of_states_microvolt_per_K": {"300 K": [-337, -153, -37, null], "600 K": [-424, -231, -75, null], "900 K": [-476, -280, -107, null]}, "seebeck_coefficient_by_axis_microvolt_per_K": {"a": {"300 K": [null, null, -57, null], "600 K": [null, null, -107, null], "900 K": [-523, -326, -146, null]}, "b": {"300 K": [-380, -192, -57, null], "600 K": [-470, -275, -107, null], "900 K": [-523, -326, -146, null]}, "c": {"300 K": [null, -192, -57, null], "600 K": [-470, -275, -107, null], "900 K": [-523, -327, -147, null]}}, "conductivity_over_relaxation_time_1e18_per_ohm_m_s": {"300 K": [0.067, 0.67, 6.5, null], "600 K": [0.066, 0.66, 6.4, null], "900 K": [0.065, 0.65, 6.4, null]}, "conductivity_over_relaxation_time_by_axis_1e18_per_ohm_m_s": {"a": {"300 K": [null, null, 6.9, null], "600 K": [null, null, 6.8, null], "900 K": [0.069, 0.69, 6.7, null]}, "b": {"300 K": [0.07, 0.69, 6.7, null], "600 K": [0.068, 0.68, 6.6, null], "900 K": [0.067, 0.67, 6.5, null]}, "c": {"300 K": [null, 0.61, 5.9, null], "600 K": [0.06, 0.6, 5.9, null], "900 K": [0.059, 0.59, 5.8, null]}}, "fermi_level_above_the_conduction_band_bottom_eV": {"300 K": [-0.05, 0.02, 0.18, null], "600 K": [-0.15, -0.02, 0.17, null], "900 K": [-0.28, -0.09, 0.15, null]}, "conductivity_mass_in_electron_masses": {"300 K": [0.42, 0.42, 0.43, null], "600 K": [0.42, 0.43, 0.44, null], "900 K": [0.43, 0.43, 0.44, null]}, "seebeck_mass_in_electron_masses": {"300 K": [0.41, 0.41, 0.42, null], "600 K": [0.42, 0.42, 0.42, null], "900 K": [0.42, 0.42, 0.42, null]}, "highest_power_factor_over_relaxation_time_1e10_W_per_m_K2_s": {"300 K": null, "600 K": 7.5, "900 K": 14}, "doping_at_that_power_factor_per_cm3": {"300 K": null, "600 K": 7e+19, "900 K": 1e+20}, "seebeck_coefficient_at_that_power_factor_microvolt_per_K": {"300 K": null, "600 K": -130, "900 K": -131}, "gap_of_these_bands_eV": 4.82}, "ground_state": {"method": "r²SCAN", "program": "dft", "energy_above_hull_meV_per_atom": 25, "magnetic_order": "none"}, "notes_on_the_results": {"notes": ["The bands are r²SCAN's, corrected by a fit to HSE06's own levels at 50 k-points. Near the edges the fit misses a point that is left out of it by about 2 meV, on average.", "The bands have a gap of 4.82 eV, against a gap of 3.40 eV in r²SCAN with spin–orbit coupling.", "Within 0.3 eV of their bottom, the conduction bands have minima at Γ (one valley).", "The sums count the calculated bands' states within 1.2 eV of the band edges, with BoltzTraP2's limit on the Fermi function's argument (fd._FD_XMAX) set to 60. For the second set, our script finds the mean squared velocity at each energy in bins of 0.005 meV, on up to eight randomly shifted k-meshes.", "BoltzTraP2 interpolated the bands from 386 k-points that symmetry leaves distinct, and misses further points near the edges by about 1 meV. The crystal's lattice planes lie up to 10.3 Å apart, so each k-point near a band edge was put on a line of 12 across the zone, at right angles to those planes. As a check, the sums were repeated with lines of half as many, and with a Fourier series that is smoother from one line to the next, each time with other random shifts. That changes the given tables of Seebeck coefficients and conductivities by 5% or less, with a coefficient's size taken as at least 86 μV/K and at most 500. Any that it changes by over 5%, or doesn't give, is null, as is an axis's coefficient wherever its conductivity is. So is any mass or power factor that rests on one, or itself changes by over 10%, or whose best doping isn't settled.", "A Seebeck coefficient is also null where the Fermi level would lie over 0.5 eV beyond the gap, which wasn't calculated.", "The remaining notes are on the crystal's structure and ground state.", "The crystal lies 25 meV per atom above another structure of this formula, one built by analogy with a form of CdOHF, in space group P2_12_12_1."]}, "run_times": {"this_property": ["r²SCAN+SOC single point with band energies, 5 runs (16 atoms, 64 k-points): from 7 s (bands at 2 k-points) to 21 s (bands at 94 k-points) on 16 vCPUs (AMD EPYC), summing to 68 s.", "Gaussian-process model of a hybrid's correction to the bands, 3 runs: 1 to 2 s each on 4 vCPUs (AMD EPYC), summing to 5 s.", "HSE06+SOC single point with band energies, 2 runs (16 atoms, 24 k-points, light settings): 60 s (bands at 21 k-points) and 68 s (bands at 17 k-points) on 16 vCPUs (AMD EPYC).", "r²SCAN+SOC single point with band energies, 2 runs (16 atoms, 64 k-points, bands at 99 k-points): 32 to 40 s each on 16 vCPUs (Intel Xeon).", "BoltzTraP2, band interpolation and Boltzmann transport, 3 runs (16 atoms, 8 bands): from 15 s (255 irreducible k-points) to 22 s (386 irreducible k-points) on 4 vCPUs (AMD EPYC), summing to 58 s.", "BoltzTraP2, band interpolation and search for valleys (16 atoms, 8 bands, 194 irreducible k-points): 3 s on 4 vCPUs (AMD EPYC).", "Together these used 76 vCPU-minutes."]}}